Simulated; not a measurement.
{"formula": "Co3InB", "space_group": "Pm-3m", "property": "relaxed structure and formation energy", "method": {"name": "r²SCAN", "program": "our DFT code", "known_error": "On magnetic metals in our tests, it missed measured formation enthalpies by 0.08 eV per atom and volumes by 2% on average. Its competing phases and elements may have used any of our builds. Put on one zero, their energies agreed within 0.13 meV per atom in nine of ten, but about one magnetic run in fifty ended in another state."}, "notes": ["A learned potential took the relaxation's first steps, and DFT finished it. No distortion of lower symmetry was looked for, except any that an order of spins or orbitals brings, so the crystal may be unstable against one.", "The hull is built from a list of measured and predicted phases of these elements, in the same method. Most of those were relaxed by a learned potential and then loosely by DFT, which in a few left the potential's cell as it was.", "In our tests the cohesive energies of 22 transition metals missed by 0.4 eV per atom on average, and a compound carries its elements' errors in proportion.", "The states at the Fermi level are averaged over about 0.1 eV.", "Our list of phases has no other structure of this formula, so none was compared.", "r²SCAN puts the magnetic metals Cr, Fe and Co too low in energy beside many of their compounds, so one that has been made can seem unstable, most of all where that element is among its competing phases. In our tests, the formation energies of CoSb, Co₂P, Zr₂Co, HfCo₂, FeGe, FeSi and Cr₃Si lay about 0.1 to 0.2 eV per atom above measured ones, but those of Pt's alloys with Cr or Fe (CrPt₃, FePt, FePt₃ and Fe₃Pt) lay about as far below.", "r²SCAN can give a metal moments that are too large, or that the real one lacks, and can choose the wrong order."], "caution": "Some of these results are doubtful; see the notes after them.", "values": {"formation_energy_eV_per_atom": 0.031, "energy_above_hull_meV_per_atom": 149, "cohesive_energy_eV_per_atom": 4.52, "band_gap_eV": 0.0, "states_at_fermi_level_per_eV_per_atom": 0.38, "unenhanced_sommerfeld_coefficient_mJ_per_K2_per_mol_of_atoms": 0.91, "density_g_per_cm3": 8.71, "volume_Å3_per_atom": 11.54, "magnetic_order": "antiferromagnetic", "kind_of_order_is_decided_in_this_method": false, "net_moment_μB_per_formula_unit": 0.0, "dimensions_of_bonding": 3, "is_polar": false, "nearest_neighbours_Å": {"Co–B": 1.93, "Co–In": 2.73}, "neighbours": {"Co": "2 B at 1.93 Å (180° apart), 8 Co at 2.73 Å and 4 In at 2.73 Å", "In": "12 Co at 2.73 Å [cuboctahedron]", "B": "6 Co at 1.93 Å [BCo₆ octahedron]"}, "shortest_distances_of_other_pairs_Å": {"In–In": 3.86}, "lowest_mixture_of_other_formulas": [{"formula": "CoB", "space_group": "Pnma", "share_of_atoms": 0.4, "formation_energy_eV_per_atom": -0.287, "structure_is_from": "the Materials Project"}, {"formula": "Co", "share_of_atoms": 0.333}, {"formula": "CoIn3", "space_group": "P4_2/mnm", "share_of_atoms": 0.267, "formation_energy_eV_per_atom": -0.011, "structure_is_from": "the Materials Project"}], "energy_above_that_mixture_meV_per_atom": 149}, "structure": {"cell": {"a": 3.864}, "sites": [["Co", "3c", 0, 0.5, 0.5], ["In", "1a", 0, 0, 0], ["B", "1b", 0.5, 0.5, 0.5]], "relaxed_in": "r²SCAN", "before_relaxation": {"source": "a calculated one from the Alexandria database", "space_group": "Pm-3m", "cell": {"a": 3.879}, "sites": [["Co", "3c", 0, 0.5, 0.5], ["In", "1a", 0, 0, 0], ["B", "1b", 0.5, 0.5, 0.5]]}}, "repeats": [{"of": "relaxation and ground state", "report": ["VASP relaxed Co₃InB again in r²SCAN, from our DFT code's structure but with its own starting spins, with VASP's own PAW files and energies of the elements. Our DFT code's values are in brackets.", "It has space group Pm-3m, with a = 3.864 Å (3.864 Å).", "Formation energy: 0.034 eV per atom (0.031).", "Volume: 11.54 Å³ per atom (11.54).", "Gap: 0.00 eV (0.00).", "Net moment: 0.00 μB per formula unit (0.00).", "Largest site moment: 1.19 μB (1.18).", "Magnetism: undecided, since the lowest states are too close to rank with confidence. One has a net moment of 2.5 μB per formula unit, and the results here are for another, which is antiferromagnetic, with no net moment. Spins are parallel out to 2.73 Å, and opposed in 1/3 of the Co–Co pairs at 3.86 Å and in all at 4.73 Å. The spins form alternating (100) layers, 3.9 Å apart. The moments within atomic spheres, whose radii are about 0.4 of each atom's shortest bond and so grow with it, are Co ±1.19 and 0.00; B ±0.04 μB.", "This is the lowest state found from seven collinear starts. On the structure relaxed from parallel spins, rougher runs with fewer k-points give the states these energies in meV per magnetic atom, by the share of Co–Co pairs that are opposed: parallel, 0; this order (none at 2.73 Å, 1/3 at 3.86 Å and all at 4.73 Å), +1.9; half at 2.73 Å, all at 3.86 Å and half at 4.73 Å (1.2 μB on Co), +17.9; half at 2.73 Å, 2/3 at 3.86 Å and half at 4.73 Å (1.0 μB on Co), +41. With each relaxed and with the full k-points, this state lies 3.4 meV per magnetic atom below parallel spins. The list leaves out further states, from +95 up. The atoms that count as magnetic here are 2/3 of the Co.", "This order strains the crystal by up to 0.8%, which is averaged out in the structure above."], "run_times": {"this_calculation": ["The learned potential PET-OMat, finite-difference Hessian to precondition DFT's relaxation, 5 runs: from 8 s to 11 s (both of those: 5 atoms) on 4 vCPUs, summing to 43 s."]}}], "notes_on_the_results": {"notes": ["The formation energy is relative to ferromagnetic fcc Co (lower in r²SCAN than its usual form), tetragonal In and α-rhombohedral B.", "The magnetic order is undecided, since the lowest states are too close to rank with confidence.", "In its magnetic order, a distortion strains the crystal by up to 0.8%, which is averaged out in the structure that is given."]}, "run_times": {"relaxation_and_ground_state": ["The learned potential PET-OMat, first guess at the structure, which DFT may not use (5 atoms): 8 s on 4 vCPUs (AMD EPYC).", "Our DFT code, r²SCAN single point, 13 runs: from 4 s (5 atoms, 9×9×9 k-mesh, light settings) to 33 s (10 atoms, 432 k-points, spin-polarised, light settings) on 4 vCPUs (Intel Xeon), summing to 3.1 min.", "Our DFT code, r²SCAN single point (10 atoms, 1,024 k-points, spin-polarised): 8 s on 16 vCPUs (AMD EPYC).", "Our DFT code, r²SCAN relaxation, 2 runs (5 atoms, 686 k-points, spin-polarised): 18 s (5 steps) and 19 s (4 steps) on 4 vCPUs (Intel Xeon).", "Our DFT code, r²SCAN relaxation (10 atoms, 384 k-points, spin-polarised, 5 steps): 17 s on 16 vCPUs (Intel Xeon).", "Our DFT code, r²SCAN single point with band energies (10 atoms, 1,024 k-points, bands at 175 k-points, spin-polarised): 13 s on 16 vCPUs (AMD EPYC).", "Together these used 25 vCPU-minutes."]}}